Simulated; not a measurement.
{"formula": "MgV6O5F19", "space_group": "P1", "property": "altermagnetism and spin splitting", "method": {"name": "r²SCAN+U+rVV10 (U = 1 eV on V)", "program": "dft", "known_error": "Its classing of a given order agreed with a second analysis for all 137 antiferromagnets in our tests, so it is as sure as the calculated order and structure."}, "notes": ["These values belong to the calculated collinear order, which may well not be the real one, and another order would have others.", "In the calculated order, spins are parallel out to 3.49 Å, and opposed in all of the V2–V5 pairs at 3.88 Å and in none at 4.07 Å. An element's sites are numbered as they come in the structure. The real crystal's pattern can be another.", "The remaining notes are on the crystal's structure and ground state.", "In our tests on five chlorides and bromides, the gap in r²SCAN with a U was up to 1.5 eV too narrow. We have tested no fluoride, whose gap may be several eV too narrow.", "r²SCAN+U+rVV10 can choose the wrong magnetic order, or give one to a crystal that really has none.", "A U can give moments to a compound with one d electron that really has none, as it does the metal SrVO₃, and VO₂, whose ions really pair."], "caution": "The crystal's structure or ground state is in some doubt; see the notes after the results.", "structure": {"cell": {"a": 5.431, "b": 5.384, "c": 13.021, "alpha": 102.1, "beta": 89.82, "gamma": 91.32}, "sites": [["Mg", "1a", -0.0051, 0.002, -0.0199], ["V", "1a", 0.237, 0.6289, 0.8013], ["V", "1a", 0.2697, 0.3654, 0.1684], ["V", "1a", 0.2681, 0.9266, 0.4856], ["V", "1a", 0.6652, 0.1532, 0.8023], ["V", "1a", 0.7311, 0.8266, 0.1673], ["V", "1a", 0.7747, 0.4336, 0.4835], ["O", "1a", 0.4961, 0.5846, 0.1652], ["O", "1a", 0.4639, 0.9232, 0.8068], ["O", "1a", 0.4974, 0.4112, 0.8023], ["O", "1a", 0.4481, 0.7066, 0.4918], ["O", "1a", 1.0024, 0.2572, 0.479], ["F", "1a", 0.0085, 0.373, 0.8099], ["F", "1a", -0.0096, 0.0808, 0.1405], ["F", "1a", -0.0334, 0.756, 0.491], ["F", "1a", 0.2476, 0.0868, 0.6162], ["F", "1a", 0.2063, 0.369, 0.3007], ["F", "1a", 0.2356, 0.7286, 0.9468], ["F", "1a", 0.2427, 0.2627, 0.0188], ["F", "1a", 0.2068, 0.6085, 0.6691], ["F", "1a", 0.2441, 0.9063, 0.3507], ["F", "1a", 0.5215, 0.1917, 0.4769], ["F", "1a", 0.4892, 0.0772, 0.1631], ["F", "1a", 0.7243, 0.4537, 0.3532], ["F", "1a", 0.7603, 0.0687, 0.673], ["F", "1a", 0.7448, 0.77, 0.0227], ["F", "1a", 0.7451, 0.2232, 0.9443], ["F", "1a", 0.7265, 0.5433, 0.6173], ["F", "1a", 0.7734, 0.9387, 0.2988], ["F", "1a", 0.9905, 0.5905, 0.1628], ["F", "1a", 0.9634, 0.8777, 0.8255]], "relaxed_in": "r²SCAN+U+rVV10 (U = 1 eV on V)", "starting_structure": "a calculated one from the Materials Project"}, "values": {"is_altermagnet": false, "largest_spin_moment_within_a_sphere_μB": 0.82}, "ground_state": {"method": "r²SCAN+U+rVV10", "program": "dft", "energy_above_hull_meV_per_atom": 48, "magnetic_order": "antiferromagnetic"}, "notes_on_the_results": {"notes": ["It isn't an altermagnet, since a translation takes one spin's atoms to the other's, which makes the two spins' bands the same at every k-point. None of the orders that were searched is one.", "The remaining notes are on the crystal's structure and ground state.", "The crystal's relaxation moved far from the starting structure.", "Another structure of this formula, one from the Materials Project in space group P1 too but with its atoms arranged differently, lies 9 meV per atom below the crystal."]}}